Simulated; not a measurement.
{"subject": "Segregation of Cl to the coincidence interface of Rh(111) with O-terminated α-quartz SiO2(0001)", "series": ["Guests at the coincidence interface of Rh(111) with O-terminated α-quartz SiO2(0001), in which the guest changes", "Cl at the interfaces of Rh (fcc), in which the other material or the faces that meet changes"], "method": "Plane-wave PAW r²SCAN, at a cutoff of 540 eV, with no spin–orbit coupling, zero-point energy or entropy. The periodic cell has 160 sites and one guest for every 0.81 nm² of the interface, 9.7 Å from its images. Its size is fixed, and its second interface, whose atoms are held, is 14.8 Å away across the Rh. The learned potential PET-MAD proposed forms at the interface from 100 starts. r²SCAN relaxed 8 of those forms, mostly the likeliest to be lowest. The perfect crystal, in a cell of 108 sites, was searched likewise. The starts had the guest both on sites and in holes, and an atom that it replaces goes to the perfect crystal. A guest beside a vacancy wasn't tried, and a large one may lie lower there. Nor was it tried on the sites of the SiO2 or inside that, where it may lie lower. Relaxations ran to 0.015 eV/Å, looser than the program's default, on 6 k-points with a Gaussian smearing of 0.25 eV. Each energy is a single point on 28 k-points, at a smearing of 0.15 eV, with a search for lower electronic states, extrapolated to no smearing. In those the program solves a few k-points and interpolates to the rest, which isn't its default, and the search's trials take a coarser mesh. The other cells' meshes are about as dense. The other methods are such single points on r²SCAN's lowest structures, scaled to their own volume of Rh: PBEsol (510 eV, lengths × 0.9943) and RPBE (510 eV, lengths × 1.0142). Neighbours are an element's atoms up to 1.25 times as far as its nearest. A segregation energy is a form's energy less that of the guest's lowest form in the perfect crystal, so a negative one means that the interface binds it. Whether the guest would dissolve or precipitate isn't tested.", "known_errors": "In our tests on 6 cases at interfaces, twice the area moved the lowest segregation energy by 0.04 eV on average (8% of the mean size, and at most 0.11 eV), and the change in the work of separation by 0.07 eV on average (8% of the mean size, and at most 0.18 eV). Harder searches on other potentials found a form over 0.05 eV lower, in the bulk or at the interface, in none of 20 random cases, and on the faces in 4 of 20. None of those tests had a compound wire or SiO2. ", "lab_check": "Too few measurements could be compared to pass or fail our segregation energies at interfaces. Against the only one, a loosely measured enthalpy at Al's interface with Al₂O₃, r²SCAN bound the guest too weakly, by 57% of the measured size.", "clean_interface": {"method": "r²SCAN", "surface_cells_of_wire_and_partner": [13, 4], "angle_between_their_shortest_lattice_vectors_deg": 13.9, "wire_strain_percent": 0, "partner_principal_strains_percent": [-1.5, -1.5], "wire_thickness_A": 14.8, "partner_thickness_A": 11.1, "wire_atoms_in_a_full_layer": 13, "wire_atoms_added_at_the_interface": 1, "wires_outer_layers": [{"atoms": 1, "spacing_from_the_partners_first_layer_A": -0.61}, {"atoms": 13, "spacing_from_the_partners_first_layer_A": 1.71}], "pairs_across_the_interface": {"Rh-O": {"shortest_A": 1.97, "within_2.5_A": {"pairs_per_nm2": 20.9, "mean_A": 2.13}}, "Rh-Si": {"shortest_A": 2.73, "within_3.04_A": {"pairs_per_nm2": 3.7, "mean_A": 2.9}}}, "parted_face": "The faces keep the interface's own arrangement or number of atoms, so they aren't both perfect.", "work_of_adhesion_against_a_perfect_face_J_m2": 3.69, "work_of_parting_one_layer_within_the_wire_J_m2": 4.72, "bonds_that_the_partners_bare_face_formed_A": {"O-O": [1.61, 1.61, 1.61, 1.61]}, "found_by": "learned potentials' searches over translations and the number of the wire's atoms, with the lowest forms relaxed in r²SCAN. The orientation and termination were chosen, and the interface was kept sharp."}, "doubts": ["Some of these results are doubtful; see the notes after them."], "in_the_perfect_crystal": [{"form": "in place of Rh", "r²SCAN": {"site_without_the_guest": {"neighbours": "12 Rh at a mean 2.69 Å", "Voronoi_volume_A3": 13.7}, "guest_off_that_site_A": 0.48, "guest_to_neighbours_A": {"Rh": [2.37, 2.38, 2.42, 2.72, 2.73, 2.77, 2.79, 2.83, 2.83]}, "guest_Voronoi_volume_A3": 14.3, "largest_move_of_the_host_A": 0.08, "guest_Bader_charge_e": -0.4, "guest_Hirshfeld_moment_muB": 0.0}, "PBEsol": {"guest_Hirshfeld_moment_muB": 0.0}, "RPBE": {"guest_Hirshfeld_moment_muB": 0.0}}], "at_the_interface": [{"form": "near a site of O, whose atom it has pushed into a hole, 1.3 Å from the plane, towards the SiO2", "such_places_per_nm2": 1.23, "note": "The guest or the wire has displaced an atom of the other material, so the interface is no longer sharp.", "r²SCAN": {"site_without_the_guest": {"neighbours": "1 Si at a mean 1.63 Å and 2 Rh at a mean 2.13 Å", "Voronoi_volume_A3": 14.4}, "guest_off_that_site_A": 1.21, "guest_to_neighbours_A": {"Rh": [2.28, 2.37], "O": [2.85, 2.91, 3.01, 3.02, 3.17, 3.22, 3.4, 3.44, 3.53], "Si": [3.14, 3.46, 3.48, 3.49, 3.91]}, "guest_Voronoi_volume_A3": 18.3, "largest_move_of_the_host_but_for_the_pushed_atom_A": 1.26, "guest_Bader_charge_e": -0.38, "guest_Hirshfeld_moment_muB": 0.0, "segregation_energy_eV": -3.51}}, {"form": "in place of Rh, 0.2 Å from the plane (the roomiest site)", "such_places_per_nm2": 1.23, "r²SCAN": {"site_without_the_guest": {"neighbours": "1 O at a mean 2.27 Å and 9 Rh at a mean 2.69 Å", "Voronoi_volume_A3": 14.9}, "guest_off_that_site_A": 0.99, "guest_to_neighbours_A": {"Rh": [2.33, 2.37, 2.76], "O": [2.9, 2.96, 2.97, 2.99, 3.25, 3.26, 3.43, 3.44], "Si": [3.19, 3.45, 3.73]}, "guest_Voronoi_volume_A3": 17.3, "largest_move_of_the_host_A": 0.89, "guest_Bader_charge_e": -0.38, "guest_Hirshfeld_moment_muB": 0.0, "segregation_energy_eV": -3.0}, "PBEsol": {"guest_Hirshfeld_moment_muB": 0.0}, "RPBE": {"guest_Hirshfeld_moment_muB": 0.0}}, {"form": "in place of Rh, 0.2 Å from the plane", "such_places_per_nm2": 1.23, "r²SCAN": {"site_without_the_guest": {"neighbours": "1 O at a mean 2.27 Å and 9 Rh at a mean 2.69 Å", "Voronoi_volume_A3": 14.8}, "guest_off_that_site_A": 0.97, "guest_to_neighbours_A": {"Rh": [2.32, 2.42, 2.7], "O": [2.79, 2.83, 3.03, 3.19, 3.27, 3.32]}, "guest_Voronoi_volume_A3": 17.4, "largest_move_of_the_host_A": 0.4, "guest_Bader_charge_e": -0.39, "guest_Hirshfeld_moment_muB": 0.0, "segregation_energy_eV": -2.77}}, {"form": "in place of Rh, 0.2 Å from the plane", "such_places_per_nm2": 1.23, "r²SCAN": {"site_without_the_guest": {"neighbours": "1 O at a mean 2.27 Å and 9 Rh at a mean 2.67 Å", "Voronoi_volume_A3": 14.5}, "guest_off_that_site_A": 1.02, "guest_to_neighbours_A": {"Rh": [2.34, 2.37, 2.76, 2.77], "O": [2.69, 2.79, 2.96, 3.07, 3.3], "Si": [3.18, 3.49, 3.92]}, "guest_Voronoi_volume_A3": 16.8, "largest_move_of_the_host_A": 0.37, "guest_Bader_charge_e": -0.37, "guest_Hirshfeld_moment_muB": 0.0, "segregation_energy_eV": -2.57}}, {"form": "in place of Rh, 0.3 Å from the plane", "such_places_per_nm2": 1.23, "r²SCAN": {"site_without_the_guest": {"neighbours": "1 O at a mean 2.17 Å and 9 Rh at a mean 2.66 Å", "Voronoi_volume_A3": 13.6}, "guest_off_that_site_A": 1.08, "guest_to_neighbours_A": {"Rh": [2.21, 2.28], "O": [2.69, 2.75, 2.77, 3.05], "Si": [2.86]}, "guest_Voronoi_volume_A3": 16.0, "largest_move_of_the_host_A": 0.87, "guest_Bader_charge_e": -0.36, "guest_Hirshfeld_moment_muB": 0.0, "segregation_energy_eV": -2.56}}, {"form": "interstitial, 0.5 Å from the plane, towards the SiO2", "such_places_per_nm2": 1.23, "r²SCAN": {"nearest_site_of_the_clean_cell_A": 1.96, "guest_to_neighbours_A": {"Rh": [2.24, 2.28, 2.33], "O": [2.48, 2.7, 2.72, 2.8]}, "guest_Voronoi_volume_A3": 14.0, "largest_move_of_the_host_A": 0.91, "guest_Bader_charge_e": -0.25, "guest_Hirshfeld_moment_muB": 0.0, "segregation_energy_eV": -2.44}}, {"form": "interstitial, 0.5 Å from the plane, towards the SiO2", "such_places_per_nm2": 1.23, "r²SCAN": {"nearest_site_of_the_clean_cell_A": 1.97, "guest_to_neighbours_A": {"Rh": [2.25, 2.3, 2.32], "O": [2.61, 2.69, 2.75, 2.77, 3.04, 3.09], "Si": [2.94, 2.98, 3.23]}, "guest_Voronoi_volume_A3": 14.3, "largest_move_of_the_host_A": 0.97, "guest_Bader_charge_e": -0.29, "guest_Hirshfeld_moment_muB": 0.0, "segregation_energy_eV": -2.18}}, {"form": "in place of Rh, 1.0 Å from the plane (the tightest site)", "such_places_per_nm2": 1.23, "r²SCAN": {"site_without_the_guest": {"neighbours": "2 O at a mean 2.09 Å and 9 Rh at a mean 2.76 Å", "Voronoi_volume_A3": 13.0}, "guest_off_that_site_A": 0.75, "guest_to_neighbours_A": {"Rh": [2.33, 2.37, 2.48, 2.54, 2.77, 2.86], "O": [2.63, 2.71]}, "guest_Voronoi_volume_A3": 14.3, "largest_move_of_the_host_A": 0.92, "guest_Bader_charge_e": -0.36, "guest_Hirshfeld_moment_muB": 0.0, "segregation_energy_eV": -1.44}}], "lowest_form": {"segregation_energy_eV": {"r²SCAN": -3.0, "PBEsol": -2.85, "RPBE": -2.82}, "agreement": "The methods agree on the sign. In r²SCAN, PBEsol and RPBE the interface binds the guest. They span 0.18 eV, or 6% of the largest."}, "cohesion": {"method": "The cell is parted between its two materials by 13 Å of vacuum, with a dipole correction, and relaxed. The change in the work of separation is the guest's energy on the faces less that in its lowest form at the interface (Rice and Wang's measure), so a positive one strengthens it and a negative one embrittles it. This is ideal brittle parting, with no plasticity, and it matters only as far as the guest gathers there. r²SCAN relaxed 4 of the potential's forms on the faces. Some places that would also draw an added Rh atom out of the perfect crystal aren't counted for an added guest. The two materials stay joined at the cell's second interface.", "lab_check": "This sort missed its lab check, of the sign of a guest's effect on adhesion. With the guest in the lowest form that counted on either face, r²SCAN (in some cases r²SCAN+rVV10) had the right sign in 12 of 13 cases where it lowers a measured adhesion, and in 6 of 11 where it raises one (3 of 11 before we found values on oxides' faces unsound, and stopped counting them). With the guest kept on the wire's face those were 9 of 13 and 9 of 11. Most of the measurements are loose, and a bare face can be far more reactive than a real one.", "doubts": ["The bare oxygen-rich face is far more reactive than a real one, and the lowest way of pairing its oxygens wasn't searched for.", "Some of these results are doubtful; see the notes after them."], "with_the_guest_on_the_face_of_the_wire": {"form": "in the outermost plane of the face of Rh, which is only of adatoms, with one Rh site left empty 3.1 Å away", "r²SCAN": {"site_without_the_guest": {"neighbours": "3 Rh at a mean 2.45 Å"}, "guest_off_that_site_A": 3.11, "guest_to_neighbours_A": {"Rh": [2.43, 2.43, 2.44]}, "largest_move_of_the_host_A": 0.15, "guest_Bader_charge_e": -0.42, "guest_Hirshfeld_moment_muB": 0.01, "change_in_work_function_eV": 0.52, "segregation_energy_eV": -6.39}, "PBEsol": {"guest_Hirshfeld_moment_muB": 0.0}, "RPBE": {"guest_Hirshfeld_moment_muB": 0.0}, "change_in_work_of_separation_eV_per_guest": {"r²SCAN": -3.39, "PBEsol": -3.69, "RPBE": -3.17}, "at_this_coverage": {"r²SCAN": {"J_m2": -0.67, "percent_of_the_clean_work": -16.8}}, "agreement": "The methods agree on the sign. In r²SCAN, PBEsol and RPBE it lowers the work of this parting, which may not be the easiest. They span 0.52 eV, or 14% of the largest."}, "with_the_guest_on_the_face_of_the_other_material": "No value is given. That parting may be the easier one.", "notes_on_the_results": {"doubts": ["In r²SCAN, on the faces, the cell without the guest is magnetic, which may be an artefact.", "So its faces are metastable, and the value of a guest that disturbs them is unsure by up to about 3.2 eV.", "The clean cell has one extra Rh atom in a pocket of the oxide, which the cut leaves as a loosely bound adatom. "]}}, "structure": {"about": "The lowest form at the interface, relaxed in r²SCAN, in Å, from the guest outwards. The interface is normal to z.", "cell": [[9.406, 2.327, 0.0], [-6.718, 6.982, 0.0], [1.248, 0.172, 25.909]], "atoms": "Cl 0.00 0.00 0.00; Rh 2.14 0.16 -0.89; Rh 0.71 -2.15 -0.68; Rh 0.72 2.61 -0.55; O -0.69 2.64 0.99; O -1.80 -2.01 1.21; O -1.12 0.11 2.75; O 1.23 -2.26 1.52; Rh -2.00 -2.14 -0.74; Rh 0.71 0.93 -2.94; Si -2.32 -0.74 2.06; O 1.49 0.34 2.87; O 2.14 2.26 0.96; Rh -0.64 -1.39 -2.90; Rh -1.98 2.58 -0.75; Rh -3.33 0.20 -0.77; O -3.21 0.28 1.17; O 3.30 -0.04 0.97; Si 2.60 1.10 1.98; Rh -1.96 0.93 -2.90; Si 0.15 0.03 3.73; Rh 2.03 -1.39 -3.00; Rh 3.27 -1.93 1.56; Rh 3.40 -2.18 -0.89; Rh -0.60 3.25 -2.88; Si -0.64 3.89 2.05; Si 1.32 -3.80 2.07; Rh -0.59 -4.42 -0.75; Rh -3.31 -1.38 -2.89; Rh 3.41 0.97 -3.00; O 0.15 -1.42 4.47; O -3.17 -1.33 3.32; Rh 4.71 0.22 -0.80; Rh 0.71 -3.70 -2.97; Rh 2.03 3.28 -2.93; O 0.07 1.14 4.89; O -1.37 3.41 3.43; O 3.73 1.70 2.96; Rh -1.97 -3.72 -2.85; O 0.83 4.37 2.50; Rh 0.69 -0.60 -5.12; Rh -4.63 2.53 -0.84; Rh -0.65 1.73 -5.11; Rh -3.30 3.24 -2.94; Rh -1.98 -0.59 -5.11; O -3.78 3.22 2.55; Rh -4.66 0.93 -2.94; O -3.07 1.68 4.55; Rh 4.75 -1.38 -2.98; O 5.31 -1.83 1.36; Rh 2.05 1.73 -5.13; Si -2.87 3.14 3.94; Rh -0.65 -2.93 -5.10; O 1.69 3.23 4.68; Si -0.72 -2.28 5.53; Rh -6.01 0.19 -0.84; O -1.47 -3.51 4.78; Rh 3.40 -0.60 -5.12; O -5.72 2.18 0.85; O 4.32 -0.40 4.41; Si 0.80 2.33 5.69; Rh 2.05 -2.93 -5.13; Si 4.80 1.08 4.00; Rh -3.32 1.73 -5.13; Rh 6.03 -2.04 -0.71; Rh 0.70 4.05 -5.08; O 3.42 -2.72 5.02; O -1.91 -1.44 6.24; Rh -4.65 -0.59 -5.13; O -4.58 -0.32 5.32; Si 3.93 -1.31 5.68; Si -3.89 1.05 5.80; O 2.74 -0.62 6.52; O -0.37 3.18 6.38; O 0.26 -2.79 6.70; O 1.78 1.80 6.83; Rh -0.64 0.18 -7.31; O -6.20 2.68 3.36; Rh 4.75 -2.92 -5.15; Rh 2.04 0.17 -7.32; O -2.89 0.82 7.04; Rh 0.69 -2.15 -7.32; Rh 0.70 2.50 -7.32; Si -2.10 -0.50 7.54; Rh -1.99 -2.15 -7.32; Rh 6.09 -0.59 -5.13; Rh -1.99 2.50 -7.33; Si 2.56 0.61 7.58; Rh -3.33 0.17 -7.33; Rh -6.01 1.73 -5.15; O -0.63 -0.18 8.10; O -5.03 2.09 6.21; Rh 3.39 -2.16 -7.32; Si 1.19 -3.90 7.38; O 5.21 -1.50 6.65; Rh 4.73 0.17 -7.32; Si -7.69 2.27 3.83; Rh -4.68 2.49 -7.32; O 2.44 -3.18 8.11; O 4.01 1.12 8.04; O 1.77 0.16 8.91; O -2.93 -1.15 8.76; Si 0.28 -0.16 9.43; Rh -6.03 0.17 -7.32; O -1.73 3.72 8.58; Rh 0.69 0.94 -9.53; Rh -0.65 -1.39 -9.52; Rh 6.08 -2.15 -7.32; Rh -1.99 0.94 -9.52; Rh 2.05 -1.39 -9.49; Si 5.97 -2.67 7.47; Rh -0.66 3.28 -9.51; Rh 3.39 0.94 -9.50; Rh -3.34 -1.39 -9.54; Rh 0.69 -3.70 -9.54; Rh 2.04 3.27 -9.52; Rh -1.99 -3.72 -9.49; Si 1.73 4.35 9.28; O 0.40 -1.55 10.30; Si 3.55 -3.31 9.28; O 1.57 2.91 9.97; O -0.44 0.90 10.46; Rh -3.35 3.26 -9.51; Rh -4.68 0.94 -9.52; Si 4.95 1.33 9.33; Rh -7.37 2.51 -7.30; Rh 4.72 -1.39 -9.53; O -6.31 2.19 8.46; O -3.22 2.34 10.16; O 3.38 -2.03 10.31; O -4.81 0.36 10.09; O 7.28 -2.15 8.25; O -0.88 -3.88 10.53; O 4.75 0.14 10.43; Rh 0.71 -0.60 -11.73; Rh -0.64 1.74 -11.67; Rh -1.99 -0.61 -11.67; Rh 2.03 1.73 -11.75; Rh -0.64 -2.92 -11.72; Rh 1.93 -2.01 11.78; Rh 3.37 -0.61 -11.66; Rh 0.63 0.40 12.16; Rh -0.77 -1.95 12.04; Rh -2.06 0.33 12.05; Rh 2.00 -2.93 -11.73; Rh -3.36 1.74 -11.68; Rh 0.68 4.05 -11.67; Rh -0.74 2.67 12.06; Rh 1.91 2.68 11.95; Rh 3.32 0.34 12.03; Rh -3.33 -2.91 -11.73; Rh -4.69 -0.58 -11.74; Rh -3.46 2.60 12.08; Rh -4.81 0.36 12.04; Rh 4.70 -2.93 -11.75; Rh 4.59 -2.06 12.04; Rh -6.06 1.73 -11.73; Rh 5.97 0.32 12.06; Rh -6.18 2.65 12.05; Rh 7.25 -1.99 12.08"}, "notes_on_the_results": {"doubts": ["A form at the interface that relaxed about 0.5 eV lower isn't counted, since in it the materials mixed."]}, "run_times": ["relaxations with the learned potential PET-MAD, which propose the guest's sites, 3 runs (108 to 160 atoms): 111 to 1,298 s each on 16 vCPUs (AMD EPYC, Intel Xeon).", "r²SCAN relaxation, 4 runs (108 to 109 atoms): 141 to 434 s each on 8 vCPUs (AMD EPYC, Intel Xeon).", "r²SCAN single point, with a search for lower electronic states, in the DFT code, 2 runs (108 to 160 atoms): 40 to 138 s each on one H100.", "r²SCAN single point, with a search for lower electronic states, in the DFT code, 17 runs (108 to 161 atoms): 43 to 179 s each on one H200.", "PBEsol stresses of the perfect crystal, for its lattice, in the DFT code (1 atoms): 6 s on 16 vCPUs (AMD EPYC).", "PBEsol single point, with a search for lower electronic states, in the DFT code, 2 runs (108 to 160 atoms): 242 to 555 s each on 16 vCPUs (AMD EPYC).", "PBEsol single point, with a search for lower electronic states, in the DFT code, 7 runs (108 to 160 atoms): 26 to 78 s each on one H200.", "RPBE stresses of the perfect crystal, for its lattice, in the DFT code (1 atoms): 5 s on 16 vCPUs (AMD EPYC).", "RPBE single point, with a search for lower electronic states, in the DFT code, 2 runs (108 to 160 atoms): 258 to 946 s each on 16 vCPUs (AMD EPYC).", "RPBE single point, with a search for lower electronic states, in the DFT code, 3 runs (108 to 160 atoms): 22 to 65 s each on one H100.", "r²SCAN relaxation (160 atoms): 19 s on one H100.", "r²SCAN relaxation, 10 runs (160 to 161 atoms): 314 to 795 s each on 16 vCPUs (AMD EPYC, Intel Xeon).", "r²SCAN relaxation, 14 runs (160 atoms): 19 to 99 s each on one H200.", "RPBE single point, with a search for lower electronic states, in the DFT code, 4 runs (160 atoms): 44 to 78 s each on one H200."]}